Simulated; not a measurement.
{"formula": "CaMg(AsO4)F", "space_group": "C2/c", "property": "doping limits", "method": {"name": "r²SCAN supercells of the charged native defects, at one k-point, corrected for their size, and set against HSE06's band edges", "program": "VASP 6.6.1, with our DFT code for the band edges and the permittivity, and pydefect 0.10.1 for the correction", "known_error": "Where two crystals' limits differed by 0.75 eV or more, the one with the lower value had reached the higher measured carrier density in 26 of 26 p-type pairs, mostly against three oxides, and 36 of 47 n-type ones, and in wide gaps the limits can be too hopeful by 0.7 eV or more."}, "notes": ["A limit is the Fermi level at which the first of these native defects costs nothing, and says nothing of whether a dopant dissolves or is shallow. The growth may be as rich in F as the element is at 0 K, and isn't limited by the hot gas.", "The remaining notes are on the crystal's structure and ground state.", "The gap in r²SCAN is typically 20 to 30% too narrow, by our tests."], "caution": "Some of these results are doubtful; see the notes after them.", "structure": {"cell": {"a": 6.698, "b": 8.944, "c": 7.066, "beta": 113.42}, "sites": [["Ca", "4e", 0, 0.3322, 0.25], ["Mg", "4a", 0, 0, 0], ["As", "4e", 0, 0.6787, 0.25], ["O", "8f", 0.1133, 0.2151, 0.6203], ["O", "8f", 0.179, 0.438, 0.9231], ["F", "4e", 0, 0.0818, 0.25]], "relaxed_in": "r²SCAN", "starting_structure": "a measured one from the Crystallography Open Database"}, "values": {"host_band_gap_eV": 6.32, "p_type_limit_above_valence_band_eV": 1.68, "n_type_limit_below_conduction_band_eV": 1.22, "growth_for_these_limits": "the best for each doping", "are_only_lower_bounds": true}, "ground_state": {"method": "r²SCAN", "program": "our DFT code", "energy_above_hull_meV_per_atom": 0, "magnetic_order": "none"}, "notes_on_the_results": {"notes": ["The limits are from vacancies of Ca, Mg, As, O and F; the vacancy of a whole AsO₄ ion; interstitial Ca, Mg, As, O and F; the antisites F on O, F on Ca, F on Mg, F on As, O on Ca, O on Mg, O on As, Ca on F, Ca on O, Mg on F, Mg on O, As on F, As on O, As on Ca, As on Mg, O on F, Ca on As and Mg on As. Net charges are in brackets, with any spin. With its electrons paired, each is taken at its usual charges, or, if it has none, at growing charges of both signs, up to one that is too great for it, and beyond 4 only as far as its ions' full charges lead. Unpaired electrons are tried where one of those states has a level for them. A listed state needn't be the defect's stable one anywhere in the gap, and at a high charge may include carriers that the host traps beside it. No molecular ion was calculated as an interstitial. The supercell has 80 atoms, and its images lie 10.0 Å apart. There, at one mean-value k-point, away from Γ, VASP relaxed 233 defect structures with PBEsol, and then, with r²SCAN, each defect's best at each charge that it held. A relaxation stops, often at its first step in the second functional, once it is predicted to gain under 4 meV more in the first or 8 meV in the second, and that gain is counted. One that runs out of steps may have up to 50 meV left. The size correction (after Kumagai and Oba) uses a static permittivity of 7.9 to 15.1 by axis.", "Aligned by the mean electrostatic potential, HSE06's valence-band top lies 0.83 eV below r²SCAN's, and its conduction-band bottom 0.39 eV above r²SCAN's, whose gap is 5.10 eV with the supercell's settings. The chemical potentials are bounded by the crystal's competing phases, calculated in our DFT code with r²SCAN at 0 K, and by O₂ at 1000 K and 1 bar, with free energies from CODATA and the NIST-JANAF tables. Any lower form of its own formula is ignored.", "p-type limit: 1.68 eV, counted from the valence-band top into the gap. With the Fermi level there, the F vacancy (+), the AsO₄ vacancy (3+) and the O vacancy (2+) cost nothing. This is in the growth that favours p-type doping most, with chemical potentials, counted from the elements at 0 K, of −5.83 eV for Ca, −4.88 eV for Mg, −3.29 eV for As, −1.10 eV for O and −3.45 eV for F, in equilibrium with O₂ gas at 1000 K and 1 bar and solid CaF₂ from the Materials Project.", "In that growth, with the Fermi level at the valence-band top, the formation energies, in the order in which the donors would pin it, are −1.68 eV for the F vacancy (+), −5.04 eV for the AsO₄ vacancy (3+), −3.36 eV for the O vacancy (2+), −2.79 eV for interstitial Mg (2+), −1.32 eV for F on O (+), −3.65 eV for Mg on F (3+), −4.29 eV for Ca on O (4+), −4.19 eV for Mg on O (4+), −2.07 eV for interstitial Ca (2+), −2.65 eV for Ca on F (3+), −2.37 eV for As on Mg (3+), −2.16 eV for Mg on O (3+, spin 1/2), −1.84 eV for Ca on O (3+, spin 1/2), −2.15 eV for As on F (4+), −2.55 eV for As on O (5+), −1.96 eV for interstitial As (5+), −1.14 eV for interstitial As (3+), −1.36 eV for As on O (4+, spin 1/2), −1.33 eV for interstitial As (4+, spin 1/2), −0.36 eV for Ca on O (2+), −0.32 eV for Mg on F (2+, spin 1/2), −0.28 eV for As on F (3+, spin 1/2), −0.27 eV for As on O (3+), −0.15 eV for Mg on O (2+), −0.10 eV for As on Mg (2+, spin 1/2), 0.17 eV for As on Ca (3+), 0.41 eV for interstitial F (2+, spin 1/2), 0.37 eV for the O vacancy (+, spin 1/2), 1.13 eV for As on Ca (2+, spin 1/2), 1.88 eV for interstitial As (2+, spin 1/2), 2.44 eV for As on F (2+), 4.99 eV for F on As (4+, spin 1), 2.89 eV for As on O (2+, spin 1/2), 1.63 eV for interstitial Mg (+, spin 1/2), 1.64 eV for interstitial F (+), 1.66 eV for As on Ca (+), 1.77 eV for As on Mg (+), 4.57 eV for O on Ca (2+), 2.70 eV for Ca on F (+), 7.02 eV for F on As (2+, spin 1), 7.08 eV for O on Mg (2+), 3.96 eV for Mg on O (+, spin 1/2), 5.09 eV for O on Ca (+, spin 1/2), 5.43 eV for As on O (+), 5.68 eV for Mg on F (+), 6.00 eV for As on F (+, spin 1/2), 6.72 eV for O on Mg (+, spin 1/2), 7.04 eV for F on As (+, spin 1/2), 7.30 eV for O on As (+) and 12.59 eV for F on Mg (+). Where a defect costs more at a greater charge, by these energies it never takes that charge with the Fermi level in the gap. Around the F vacancy (+), its 2 nearest Mg (at first 1.91 Å away) move about 0.15 Å outwards, and its nearest Ca (at first 2.24 Å away) moves about 0.15 Å outwards.", "n-type limit: 1.22 eV, counted from the conduction-band bottom into the gap. With the Fermi level there, the Ca vacancy (2−) costs nothing. This is in the growth that favours n-type doping most, with chemical potentials, counted from the elements at 0 K, of −4.44 eV for Ca, −3.51 eV for Mg, 0.00 eV for As, −2.44 eV for O and −4.15 eV for F, in equilibrium with elemental As, solid CaF₂ from the Materials Project, solid Ca₅(AsO₄)₃F from the Materials Project and solid MgO from the Materials Project.", "In that growth, with the Fermi level at the conduction-band bottom, the formation energies, in the order in which the acceptors would pin it, are −2.44 eV for the Ca vacancy (2−), −1.58 eV for the Mg vacancy (2−), −0.73 eV for O on F (−), −2.13 eV for Mg on As (3−), −2.62 eV for O on Ca (4−), −1.85 eV for O on Mg (4−), −0.46 eV for the F vacancy (−), −1.23 eV for F on Ca (3−), −0.81 eV for interstitial O (2−), −0.83 eV for F on Mg (3−), −0.14 eV for O on Ca (3−, spin 1/2), 0.01 eV for Ca on As (3−), 0.48 eV for F on As (6−), 0.36 eV for O on Mg (3−, spin 1/2), 0.74 eV for the As vacancy (5−), 0.16 eV for interstitial F (−), 1.05 eV for F on As (5−, spin 1/2), 1.02 eV for As on O (3−), 1.41 eV for the As vacancy (4−, spin 1/2), 1.11 eV for Mg on F (3−), 0.78 eV for Mg on As (2−, spin 1/2), 2.89 eV for O on As (5−), 2.36 eV for Mg on O (4−), 2.60 eV for Ca on O (4−), 1.43 eV for As on O (2−, spin 1/2), 3.38 eV for As on F (4−), 2.61 eV for Mg on O (3−, spin 1/2), 1.78 eV for O on Ca (2−), 3.74 eV for O on As (4−, spin 1/2), 1.95 eV for F on Ca (2−, spin 1/2), 3.20 eV for Ca on O (3−, spin 1/2), 2.20 eV for Mg on O (2−), 2.37 eV for F on Mg (2−, spin 1/2), 2.39 eV for O on Mg (2−), 4.88 eV for F on As (4−), 2.63 eV for Mg on F (2−, spin 1/2), 2.67 eV for Ca on As (2−, spin 1/2), 4.05 eV for As on F (3−, spin 1/2), 1.41 eV for As on O (−), 5.01 eV for O on As (3−), 3.50 eV for Ca on O (2−), 3.65 eV for As on F (2−), 1.83 eV for interstitial O (−, spin 1/2), 6.47 eV for F on As (3−, spin 1/2), 3.18 eV for the Ca vacancy (−, spin 1/2), 3.18 eV for Mg on F (−), 6.74 eV for O on As (2−, spin 1/2), 3.88 eV for the Mg vacancy (−, spin 1/2), 4.20 eV for Mg on O (−, spin 1/2), 8.43 eV for F on As (2−, spin 1), 4.34 eV for Ca on F (−), 4.74 eV for Ca on O (−, spin 1/2), 4.94 eV for As on F (−, spin 1/2), 5.43 eV for O on Ca (−, spin 1/2), 5.80 eV for F on Ca (−), 6.00 eV for O on Mg (−, spin 1/2), 6.69 eV for F on Mg (−), 9.76 eV for O on As (−) and 12.69 eV for F on As (−, spin 1/2). Where a defect costs more at a greater charge, by these energies it never takes that charge with the Fermi level in the gap. For Ca on F (3−) and a lower form of Mg on O (4−) there is only a rough estimate from PBEsol, by which each would pin the Fermi level later. Around the Ca vacancy (2−), its nearest F (at first 2.24 Å away) moves by under 0.05 Å on average, and its 6 nearest O (at first 2.42 to 2.63 Å away) move about 0.2 Å outwards.", "HSE06 often falls short in a gap this wide. DD-RSH-CAM, a hybrid whose exact exchange follows the crystal's screening in r²SCAN, puts the band edges 8.8 eV apart, by our DFT code and without spin–orbit coupling. In oxides that is often 0.5 eV or more too wide. With its edges in place of HSE06's, the same defects would give a p-type limit of 3.42 eV and an n-type limit of 2.00 eV. That can't be trusted across so large a difference, but the limits from HSE06 are probably too hopeful.", "F on Ca (+), F on Mg (3+), F on Mg (2+), F on As (3+), O on Ca (4+), O on Ca (3+), O on Mg (4+), O on Mg (3+), O on As (3+), O on As (2+), Ca on F (2+), As on F (6+), As on F (5+), As on O (7+) and As on O (6+) are left out, since each doesn't hold that charge here, and takes electrons from the valence band or from distant atoms. O on As (7−) is left out, since it doesn't hold that charge here, and gives electrons to the conduction band or to distant atoms. Whether a defect holds a charge was tested only in PBEsol or r²SCAN, so a state that is left out might be held with the Fermi level between r²SCAN's band edge and HSE06's. One of the runs for F on As (4+, spin 1) gave no usable energy, so a cheaper form may have been missed. A hole or an electron in a wide orbital that is made of a band's own states is taken to move with that band's edge from r²SCAN to HSE06. The formation energies above include that change, which is 1.67 eV for F on Mg (+), 0.83 eV for the Ca vacancy (−, spin 1/2) and 0.83 eV for the Mg vacancy (−, spin 1/2)."]}, "run_times": {"this_property": ["Our DFT code, r²SCAN single point (16 atoms, 48 k-points): 9 s on 4 vCPUs (AMD EPYC).", "Our DFT code, HSE06 single point (16 atoms, 30 k-points): 32 s on 16 vCPUs (AMD EPYC).", "Our DFT code, r²SCAN single point with band energies (16 atoms, 120 k-points, bands at 4 k-points): 16 s on 4 vCPUs (AMD EPYC).", "Our DFT code, r²SCAN DFPT Γ-point phonons, permittivity and Born charges with their ground state (16 atoms, 48 k-points, further k-points of its own for the field's response): 23 s on 16 vCPUs (AMD EPYC).", "pydefect, finite-size charge corrections, 345 runs: 2 to 4 s each on 4 vCPUs, summing to 13 min.", "Our DFT code, r²SCAN DFPT permittivity and Born charges with their ground state (16 atoms, 48 k-points, further k-points of its own for the field's response): 12 s on 16 vCPUs (AMD EPYC).", "Our DFT code, RPA@r²SCAN dielectric matrix at one q-point with its ground state (16 atoms, 3 k-points, 810 empty bands, 150 eV screening cutoff): 13 s on 16 vCPUs (AMD EPYC).", "Our DFT code, DD-RSH-CAM single point (16 atoms, 30 k-points): 40 s on 16 vCPUs (AMD EPYC).", "Its runs, timed or not, include those on the perfect crystal, and any on an element, but not those behind its hull of competing phases."]}}